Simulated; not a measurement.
{"subject": "Segregation of P in place of Si to the coherent interface of C54 TiSi2(001) with O-terminated α-quartz SiO2(0001)", "series": ["Guests in place of Si at the coherent interface of C54 TiSi2(001) with O-terminated α-quartz SiO2(0001), in which the guest changes", "P in place of Si at the interfaces of TiSi2 (C54), in which the other material or the faces that meet changes"], "method": "Plane-wave PAW r²SCAN, at a cutoff of 540 eV, with no spin–orbit coupling, zero-point energy or entropy. The periodic cell has 108 sites and one guest for every 0.59 nm² of the interface, 8.2 Å from its images. Its size is fixed, and its second interface, whose atoms are held, is 12.8 Å away across the TiSi2. The learned potential PET-MAD proposed forms at the interface from 64 starts. r²SCAN relaxed 7 of those forms, mostly the likeliest to be lowest. The perfect crystal, in a cell of 96 sites, was searched likewise. Throughout, the perfect crystal included, the guest replaces one Si atom. It may prefer another sort of site, which isn't compared here. A guest beside a vacancy wasn't tried, and a large one may lie lower there. Nor was it tried on the sites of the SiO2 or inside that, where it may lie lower. Relaxations ran to 0.015 eV/Å, looser than the program's default, on 6 k-points with a Gaussian smearing of 0.25 eV. Each energy is a single point on 41 k-points, at a smearing of 0.15 eV, with a search for lower electronic states, extrapolated to no smearing. In those the program solves a few k-points and interpolates to the rest, which isn't its default, and the search's trials take a coarser mesh. The other cells' meshes are about as dense. The other methods are such single points on r²SCAN's lowest structures, scaled to their own volume of TiSi2: PBEsol (510 eV, lengths × 0.996) and RPBE (510 eV, lengths × 1.0114). Neighbours are an element's atoms up to 1.25 times as far as its nearest. A Bader charge is left out where the program warned that the basins are ill-defined. A segregation energy is a form's energy less that of the guest's lowest form in the perfect crystal, so a negative one means that the interface binds it. Whether the guest would dissolve or precipitate isn't tested.", "known_errors": "In our tests on 6 cases at interfaces, twice the area moved the lowest segregation energy by 0.04 eV on average (8% of the mean size, and at most 0.11 eV), and the change in the work of separation by 0.07 eV on average (8% of the mean size, and at most 0.18 eV). Harder searches on other potentials found a form over 0.05 eV lower, in the bulk or at the interface, in none of 20 random cases, and on the faces in 4 of 20. None of those tests had a compound wire or SiO2. ", "lab_check": "Too few measurements could be compared to pass or fail our segregation energies at interfaces. Against the only one, a loosely measured enthalpy at Al's interface with Al₂O₃, r²SCAN bound the guest too weakly, by 57% of the measured size.", "clean_interface": {"method": "r²SCAN", "surface_cells_of_wire_and_partner": [1, 1], "angle_between_their_shortest_lattice_vectors_deg": 0.1, "wire_strain_percent": 0, "partner_principal_strains_percent": [-2.9, -3.4], "wire_thickness_A": 12.8, "partner_thickness_A": 11.4, "wire_atoms_in_a_full_layer": 9, "wire_atoms_added_at_the_interface": -6, "wires_outer_layers": [{"atoms": 3, "spacing_from_the_partners_first_layer_A": 0.36}, {"atoms": 9, "spacing_from_the_partners_first_layer_A": 2.23}], "pairs_across_the_interface": {"Si-O": {"shortest_A": 1.65, "within_2.12_A": {"pairs_per_nm2": 6.8, "mean_A": 1.7}}, "Si-Si": {"shortest_A": 2.88}, "Ti-O": {"shortest_A": 1.94, "within_2.71_A": {"pairs_per_nm2": 11.9, "mean_A": 2.22}}, "Ti-Si": {"shortest_A": 2.91, "within_3.25_A": {"pairs_per_nm2": 3.4, "mean_A": 3.07}}}, "work_of_separation_J_m2": 6.42, "parted_face": "The faces keep the interface's own arrangement or number of atoms, so they aren't both perfect.", "work_of_adhesion_against_a_perfect_face_J_m2": 6.09, "work_of_parting_one_layer_within_the_wire_J_m2": 3.26, "bonds_that_the_partners_bare_face_formed_A": {"O-O": [1.61, 1.61, 1.61]}, "found_by": "learned potentials' searches over translations and the number of the wire's formula units, with the lowest forms relaxed in r²SCAN. The orientation and termination were chosen, and the interface was kept sharp."}, "in_the_perfect_crystal": [{"form": "in place of Si", "r²SCAN": {"site_without_the_guest": {"neighbours": "5 Si at a mean 2.66 Å and 5 Ti at a mean 2.67 Å", "Voronoi_volume_A3": 13.9}, "guest_to_neighbours_A": {"Ti": [2.5, 2.5, 2.69, 2.69, 2.76], "Si": [2.53, 2.54, 2.66, 2.88, 2.88]}, "guest_Voronoi_volume_A3": 13.9, "largest_move_of_the_host_A": 0.07, "guest_Bader_charge_e": -1.16}}], "at_the_interface": [{"form": "in place of Si, 1.5 Å from the plane", "such_places_per_nm2": 1.7, "r²SCAN": {"site_without_the_guest": {"neighbours": "5 Ti at a mean 2.60 Å, 4 Si at a mean 2.67 Å and 4 O at a mean 3.49 Å", "Voronoi_volume_A3": 14.4}, "guest_to_neighbours_A": {"Ti": [2.33, 2.42, 2.66, 2.66, 2.7], "Si": [2.48, 2.68, 2.86, 2.89], "O": [3.14, 3.26, 3.6, 3.81]}, "guest_Voronoi_volume_A3": 14.3, "largest_move_of_the_host_A": 0.1, "guest_Bader_charge_e": -1.24, "segregation_energy_eV": -0.34}}, {"form": "in place of Si, 1.4 Å from the plane (the roomiest site)", "such_places_per_nm2": 1.7, "r²SCAN": {"site_without_the_guest": {"neighbours": "4 Si at a mean 2.64 Å and 4 Ti at a mean 2.71 Å", "Voronoi_volume_A3": 18.2}, "guest_to_neighbours_A": {"Si": [2.4, 2.61, 2.71], "Ti": [2.51, 2.57, 2.74, 2.79]}, "guest_Voronoi_volume_A3": 18.2, "largest_move_of_the_host_A": 0.1, "guest_Bader_charge_e": -1.19, "segregation_energy_eV": -0.21}}, {"form": "in place of Si, 1.4 Å from the plane", "such_places_per_nm2": 1.7, "r²SCAN": {"site_without_the_guest": {"neighbours": "5 Si at a mean 2.64 Å and 5 Ti at a mean 2.64 Å", "Voronoi_volume_A3": 14.1}, "guest_to_neighbours_A": {"Si": [2.38, 2.6, 2.82, 2.83, 2.91], "Ti": [2.48, 2.52, 2.57, 2.62, 2.72], "O": [3.21, 3.25, 3.85, 3.97]}, "guest_Voronoi_volume_A3": 14.1, "largest_move_of_the_host_A": 0.13, "segregation_energy_eV": -0.14}}, {"form": "in place of Si, 1.4 Å from the plane", "such_places_per_nm2": 1.7, "r²SCAN": {"site_without_the_guest": {"neighbours": "4 Si at a mean 2.55 Å, 4 Ti at a mean 2.72 Å and 4 O at a mean 3.54 Å", "Voronoi_volume_A3": 15.7}, "guest_to_neighbours_A": {"Si": [2.29, 2.57, 2.62, 2.83], "Ti": [2.53, 2.64, 2.76, 2.77], "O": [3.11, 3.17, 3.7, 3.87]}, "guest_Voronoi_volume_A3": 15.7, "largest_move_of_the_host_A": 0.08, "guest_Bader_charge_e": -1.39, "segregation_energy_eV": -0.13}}, {"form": "in place of Si, 1.4 Å from the plane", "such_places_per_nm2": 1.7, "r²SCAN": {"site_without_the_guest": {"neighbours": "4 Si at a mean 2.52 Å and 4 Ti at a mean 2.73 Å", "Voronoi_volume_A3": 15.5}, "guest_to_neighbours_A": {"Si": [2.22, 2.5, 2.59], "Ti": [2.55, 2.59, 2.68, 3.02]}, "guest_Voronoi_volume_A3": 15.7, "largest_move_of_the_host_A": 0.1, "guest_Bader_charge_e": -1.44, "segregation_energy_eV": -0.04}}, {"form": "in place of Si, 1.3 Å from the plane", "such_places_per_nm2": 1.7, "r²SCAN": {"site_without_the_guest": {"neighbours": "4 Si at a mean 2.55 Å and 4 Ti at a mean 2.76 Å", "Voronoi_volume_A3": 15.9}, "guest_to_neighbours_A": {"Si": [2.22, 2.59, 2.69], "Ti": [2.56, 2.66, 2.76, 2.87]}, "guest_Voronoi_volume_A3": 16.1, "largest_move_of_the_host_A": 0.23, "segregation_energy_eV": 0.04}}, {"form": "off its site, on the plane, with one Si site (the tightest) left empty 2.7 Å away", "such_places_per_nm2": 1.7, "r²SCAN": {"site_without_the_guest": {"neighbours": "2 O at a mean 1.71 Å", "Voronoi_volume_A3": 11.6}, "guest_off_that_site_A": 2.69, "guest_to_neighbours_A": {"Si": [2.21, 2.23], "Ti": [2.64, 2.69], "O": [2.88, 2.99, 3.03, 3.09]}, "guest_Voronoi_volume_A3": 18.5, "largest_move_of_the_host_A": 1.17, "guest_Bader_charge_e": -1.33, "segregation_energy_eV": 0.85}}], "lowest_form": {"segregation_energy_eV": {"r²SCAN": -0.34, "PBEsol": -0.31, "RPBE": -0.34}, "agreement": "The methods agree on the sign. In r²SCAN, PBEsol and RPBE the interface binds the guest. They span 0.03 eV, or 9% of the largest."}, "cohesion": {"method": "The cell is parted between its two materials by 13 Å of vacuum, with a dipole correction, and relaxed. The change in the work of separation is the guest's energy on the faces less that in its lowest form at the interface (Rice and Wang's measure), so a positive one strengthens it and a negative one embrittles it. This is ideal brittle parting, with no plasticity, and it matters only as far as the guest gathers there. r²SCAN relaxed 4 of the potential's forms on the faces. The two materials stay joined at the cell's second interface.", "lab_check": "This sort missed its lab check, of the sign of a guest's effect on adhesion. With the guest in the lowest form that counted on either face, r²SCAN (in some cases r²SCAN+rVV10) had the right sign in 12 of 13 cases where it lowers a measured adhesion, and in 6 of 11 where it raises one (3 of 11 before we found values on oxides' faces unsound, and stopped counting them). With the guest kept on the wire's face those were 9 of 13 and 9 of 11. Most of the measurements are loose, and a bare face can be far more reactive than a real one.", "doubts": ["The bare oxygen-rich face is far more reactive than a real one, and the lowest way of pairing its oxygens wasn't searched for.", "Some of these results are doubtful; see the notes after them."], "with_the_guest_on_the_face_of_the_wire": {"form": "in place of Si, 0.3 Å beneath the outermost plane of the face of TiSi2", "r²SCAN": {"site_without_the_guest": {"neighbours": "2 Si at a mean 2.34 Å and 3 Ti at a mean 2.96 Å"}, "guest_to_neighbours_A": {"Si": [2.26, 2.29], "Ti": [2.58, 2.84]}, "largest_move_of_the_host_A": 0.1, "guest_Bader_charge_e": -1.51, "change_in_work_function_eV": -0.23, "segregation_energy_eV": -0.66}, "change_in_work_of_separation_eV_per_guest": {"PBEsol": -0.27, "RPBE": -0.34}, "at_this_coverage": {"r²SCAN": {"J_m2": -0.09, "percent_of_the_clean_work": -1.4}}}, "with_the_guest_on_the_face_of_the_other_material": "No value is given. That parting may be the easier one.", "notes_on_the_results": {"doubts": ["In r²SCAN, on the faces, the cell without the guest is magnetic, which may be an artefact.", "The clean TiSi2 parts more easily within itself, so this isn't where the joint would break, and its own atoms may also gain by staying on the other face.", "So its faces are metastable, and the value of a guest that disturbs them is unsure by up to about 1.6 eV."]}}, "structure": {"about": "The lowest form at the interface, relaxed in r²SCAN, in Å, from the guest outwards. The interface is normal to z.", "cell": [[7.115, 4.132, 0.0], [-7.158, 4.132, 0.0], [-1.769, 0.437, 24.259]], "atoms": "P 0.00 0.00 0.00; Ti 0.02 1.14 2.03; Ti 1.24 -0.60 -1.99; Si -1.16 0.79 -2.05; Ti 0.01 -2.65 0.17; Ti -2.26 1.39 0.21; Si -2.27 -1.42 -0.02; Ti 2.29 1.43 0.08; Si -0.07 2.86 0.08; Si 2.44 -1.53 0.20; O 0.00 -0.47 3.10; Si -1.20 -2.03 -2.10; Si 1.16 2.18 -2.05; O -1.98 1.31 2.23; O 2.46 1.08 2.40; O 0.31 -3.01 2.33; Si 3.42 -0.29 1.86; Si 1.23 -3.33 -2.02; Si 0.33 -1.94 3.62; Ti -3.56 -0.60 -2.03; Si 3.60 0.79 -2.00; Ti -1.17 -0.60 -4.18; Si 1.24 0.81 -4.16; Si 3.58 -2.01 -2.00; Si -2.23 2.06 3.65; Si 1.18 -1.98 -4.16; Si -4.78 0.10 0.09; Si 4.80 0.19 0.10; O -0.70 2.22 4.22; Si -1.22 2.13 -4.18; Si 2.59 2.09 3.74; O 1.81 -1.96 4.26; O 4.18 -0.68 3.28; O 1.68 1.45 4.91; O -0.62 -2.57 4.77; Si -1.12 -3.35 -4.20; Si -3.52 0.80 -4.16; Ti 3.59 -0.60 -4.15; O -3.02 -1.93 4.24; Si 0.19 1.68 5.50; O -3.02 1.30 4.82; Si 3.54 2.13 -4.16; O -5.10 -0.60 3.28; O -0.34 0.30 6.08; Ti 5.93 -0.62 -2.06; Si -2.07 -2.45 5.45; Si 0.07 -1.28 -6.30; Si -6.11 -0.39 1.96; Ti 0.01 1.47 -6.30; Si 2.36 0.08 -6.31; Si -2.40 0.08 -6.32; O -2.12 -1.43 6.69; Ti 2.41 -2.66 -6.29; O 0.17 2.75 6.70; Si -4.48 1.60 5.48; Ti -5.94 -0.59 -4.17; Si 2.42 2.85 -6.29; O 2.74 -1.45 6.67; Si -1.22 -0.25 7.33; O 4.54 0.28 6.04; O -5.05 0.24 6.10; Si 4.82 -1.27 -6.30; Ti 4.77 1.47 -6.29; Si 3.63 -0.26 7.28; O -2.18 0.88 7.95; O 2.65 0.87 7.89; Si 0.02 0.05 -8.41; O -0.23 -0.76 8.49; O 0.26 -3.22 7.93; Si -2.36 -1.26 -8.44; Si 2.40 -1.26 -8.43; Ti 0.03 -2.66 -8.49; Si 0.00 2.87 -8.44; Ti -2.37 1.48 -8.49; Ti 2.39 1.47 -8.49; Si 0.31 -2.14 9.14; Si -5.97 -0.26 7.33; Si 7.13 0.08 -6.33; Si -2.08 1.98 9.13; Si -4.74 0.05 -8.41; Si 4.77 0.05 -8.41; O 4.58 -0.76 8.48; Si 2.67 1.94 9.11; O -0.57 2.12 9.66; O -5.02 -0.81 8.51; O 1.82 -1.97 9.67; O -2.95 -1.99 9.66; Si -0.96 0.75 -10.44; O 1.80 1.46 10.38; O -0.57 -2.60 10.40; Si -1.21 -1.86 -10.63; O -2.96 1.55 10.41; Ti 1.24 -0.67 -10.85; Si 1.16 2.27 -10.64; Si 0.29 1.62 10.93; Si 1.44 -3.38 -10.44; Si 3.80 0.76 -10.44; Si 3.55 -1.86 -10.63; Si -2.08 -2.48 10.94; Ti -3.52 -0.67 -10.85; O -0.18 0.26 11.63; Si -4.47 1.66 10.95; O -2.20 -1.34 12.12; Ti 6.00 -0.67 -10.85; O 0.19 2.77 12.11; O 2.57 -1.33 12.13; O 4.58 0.28 11.63; O -4.94 0.29 11.63"}, "run_times": ["relaxations with the learned potential PET-MAD, which propose the guest's sites, 3 runs (96 to 108 atoms): 73 to 171 s each on 16 vCPUs (AMD EPYC).", "r²SCAN relaxation, 19 runs (96 to 108 atoms): 82 to 1,173 s each on 8 vCPUs (AMD EPYC, Intel Xeon).", "r²SCAN single point, with a search for lower electronic states, in the DFT code, 10 runs (96 to 108 atoms): 337 to 2,277 s each on 8 vCPUs (AMD EPYC, Intel Xeon).", "PBEsol stresses of the perfect crystal, for its lattice, in the DFT code (6 atoms): 76 s on 16 vCPUs (AMD EPYC).", "PBEsol single point, with a search for lower electronic states, in the DFT code, 4 runs (96 to 108 atoms): 206 to 318 s each on 8 vCPUs (AMD EPYC, Intel Xeon).", "RPBE stresses of the perfect crystal, for its lattice, in the DFT code (6 atoms): 59 s on 16 vCPUs (AMD EPYC).", "RPBE single point, with a search for lower electronic states, in the DFT code, 4 runs (96 to 108 atoms): 172 to 340 s each on 8 vCPUs (AMD EPYC, Intel Xeon).", "r²SCAN single point, with a search for lower electronic states, in the DFT code (108 atoms): 41 s on one H200.", "r²SCAN single point, with a search for lower electronic states, in the DFT code, 3 runs (108 atoms): 36 to 60 s each on one H100.", "PBEsol single point, with a search for lower electronic states, in the DFT code, 2 runs (108 atoms): 23 to 24 s each on one H100.", "PBEsol single point, with a search for lower electronic states, in the DFT code (108 atoms): 22 s on one H200.", "RPBE single point, with a search for lower electronic states, in the DFT code, 2 runs (108 atoms): 26 to 28 s each on one H100.", "RPBE single point, with a search for lower electronic states, in the DFT code (108 atoms): 28 s on one H200."]}